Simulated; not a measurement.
{"formula": "La4GeSeS2", "space_group": "P2/m", "property": "electric field gradients and quadrupole couplings", "method": {"name": "r²SCAN+rVV10", "program": "dft", "known_error": "In our tests on 74 crystals, 83 quadrupole couplings of various elements lay typically 10% from the measured ones, and within 25% four times in five, though small ones can be far off."}, "notes": ["The gradients are for atoms at rest. Vzz is the tensor's principal value of largest size. A coupling is the size of eQVzz/h, for the isotope's tabulated quadrupole moment Q (Stone, IAEA, INDC(NDS)-0833, 2021). A site's number counts its element's sites in the structure's order."], "caution": "Some of these results are doubtful; see the notes after them.", "values": {"sites": {"La1": {"Vzz_1e21_V_per_m2": -5.32, "asymmetry": 0.08, "Vzz_axis": "along its bonds to Ge and S", "isotope": "139La", "quadrupole_coupling_size_MHz": 26.5, "highest_NQR_line_MHz": 5.67}, "La2": {"Vzz_1e21_V_per_m2": 5.18, "asymmetry": 0.32, "Vzz_axis": "along its bonds to S and Se", "isotope": "139La", "quadrupole_coupling_size_MHz": 25.8, "highest_NQR_line_MHz": 5.47}, "Ge": {"Vzz_1e21_V_per_m2": 0.54, "asymmetry": 0.9, "isotope": "73Ge", "quadrupole_coupling_size_MHz": 2.55, "highest_NQR_line_MHz": 0.395}, "Se": {"Vzz_1e21_V_per_m2": -2.36, "asymmetry": 0.57}, "S1": {"Vzz_1e21_V_per_m2": -1.12, "asymmetry": 0.37, "isotope": "33S", "quadrupole_coupling_size_MHz": 1.87, "highest_NQR_line_MHz": 0.957}, "S2": {"Vzz_1e21_V_per_m2": -1.03, "asymmetry": 0.15, "isotope": "33S", "quadrupole_coupling_size_MHz": 1.73, "highest_NQR_line_MHz": 0.866}}}, "structure": {"cell": {"a": 7.345, "b": 4.276, "c": 7.407, "beta": 109.57}, "sites": [["La", "2m", 0.2566, 0, 0.758], ["La", "2n", 0.2535, 0.5, 0.247], ["Ge", "1a", 0, 0, 0], ["Se", "1f", 0, 0.5, 0.5], ["S", "1e", 0.5, 0.5, 0], ["S", "1g", 0.5, 0, 0.5]], "relaxed_in": "r²SCAN+rVV10", "starting_structure": "a calculated one from the Alexandria database"}, "ground_state": {"method": "r²SCAN+rVV10", "program": "dft", "energy_above_hull_meV_per_atom": 15, "magnetic_order": "none"}, "notes_on_the_results": {"notes": ["At Ge, Se, S1 and S2, a coarser mesh of k-points may change the gradient by up to a quarter, or by 0.04 × 10²¹ V/m² where it is small.", "Where the asymmetry is near 1, Vzz's sign and axis say little."]}, "run_times": {"this_property": ["r²SCAN+rVV10 single point with electric field gradients, 2 runs (8 atoms): 19 s (864 k-points) and 34 s (1,760 k-points) on 16 vCPUs (AMD EPYC)."]}}